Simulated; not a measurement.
{"formula": "SrGa2As2", "space_group": "P2/m", "property": "surface energy and band edges", "of": {"face": "(0 0 1)", "terminations": ["Ga, with As at 0.37 Å and Sr at 0.67 Å beneath it as cut", "Ga, with As at 0.83 Å beneath it as cut"]}, "method": {"name": "r²SCAN on a slab, with HSE06 for the band edges that are marked so", "program": "dft", "known_error": "In our tests on ten faces, ionisation energies were on average 0.4 eV off in HSE06 and 0.8 in r²SCAN, and up to 1.1 and 1.7 too low (MgO), and seven faces' affinities 0.3 and 0.4 eV off on average, and up to 0.9 and 1.2; the surface energy is untested."}, "notes": ["The cut breaks 5.1 Ga–As (2.50 to 2.51 Å) and 5.1 Sr–As (3.14 to 3.24 Å) bonds per nm², for the two new faces together.", "The slab's two sides differ, so its energy and stress are their means, and any pair of numbers is in the order of the terminations.", "The slab is bare and stoichiometric. A learned potential (PET-OMat) chose its cut and starting positions, from which r²SCAN relaxed it, with its middle held. A reconstruction may have been missed."], "structure": {"cell": {"a": 9.621, "b": 4.056, "c": 12.559, "beta": 95.84}, "sites": [["Sr", "1a", 0, 0, 0], ["Sr", "1g", 0.5, 0, 0.5], ["Sr", "2n", 0.2011, 0.5, 0.2758], ["Ga", "2m", 0.1077, 0, 0.5633], ["Ga", "2m", 0.4, 0, 0.0533], ["Ga", "2n", 0.196, 0.5, 0.8238], ["Ga", "2n", 0.3932, 0.5, 0.7198], ["As", "2m", 0.0522, 0, 0.7576], ["As", "2m", 0.4504, 0, 0.2536], ["As", "2n", 0.244, 0.5, 0.0236], ["As", "2n", 0.2594, 0.5, 0.5343]], "relaxed_in": "r²SCAN", "starting_structure": "a calculated one from the Materials Project", "slab": {"atoms": 40, "thickness_A": 25.0, "surface_cell": {"a": 4.06, "b": 9.62, "gamma": 90.0}}}, "values": {"mean_surface_energy_J_per_m2": 0.53, "ionisation_energy_eV": [3.39, 3.83], "electron_affinity_eV": [2.8, 3.24], "ionisation_energy_hse06_eV": [3.51, 3.93], "electron_affinity_hse06_eV": [2.68, 3.11], "mean_tensile_surface_stress_averaged_over_directions_N_per_m": 0.2, "outer_atoms_move_out_from_slab_middle_A": [{"Ga": -0.57}, {"Ga": -0.57}]}, "ground_state": {"method": "r²SCAN", "program": "dft", "energy_above_hull_meV_per_atom": 0, "magnetic_order": "none"}, "notes_on_the_results": {"notes": ["Another cut of this face gives 0.49 J/m², as the mean of its two sides.", "The remaining notes are on the crystal's structure and ground state.", "At its size, the gap in r²SCAN is typically 20 to 40% too narrow, by our tests, and can be under half the real one."]}, "run_times": {"this_property": ["The learned potential PET-OMat, first guess at the structure, which DFT may not use (20 atoms): 8 s on 4 vCPUs (AMD EPYC).", "The learned potential PET-OMat, screening and relaxations of candidate slabs, 3 runs (at most 128 atoms): from 74 s (1 face) to 12 min (14 faces) on 16 vCPUs (AMD EPYC), summing to 16 min.", "r²SCAN single point, 10 runs: from 16 s (20 atoms, 70 k-points) to 2.7 min (120 atoms, 9 k-points, cell with vacuum) on 16 vCPUs (AMD EPYC), summing to 8.3 min.", "r²SCAN single point, 7 runs: from 20 s (20 atoms, 21 k-points, cell with vacuum) to 52 s (40 atoms, 4 k-points, cell with vacuum) on 4 vCPUs, summing to 4.0 min.", "r²SCAN relaxation in a fixed cell, 2 runs (20 atoms, 18 k-points, cell with vacuum, 5 steps): 52 to 77 s each on 4 vCPUs (Intel Xeon 6975P-C).", "r²SCAN relaxation in a fixed cell, 5 runs (cell with vacuum): from 53 s (40 atoms, 18 k-points, 6 steps) to 2.2 min (120 atoms, 4 k-points, 5 steps) on 16 vCPUs (AMD EPYC), summing to 6.9 min.", "r²SCAN relaxation in a fixed cell (80 atoms, 4 k-points, cell with vacuum, 5 steps): 6 s on one H100 GPU.", "r²SCAN single point with band energies, 4 runs (cell with vacuum): from 71 s (40 atoms, 21 k-points, bands at 21 k-points) to 3.7 min (120 atoms, 9 k-points, bands at 14 k-points) on 16 vCPUs (AMD EPYC), summing to 8.2 min.", "r²SCAN single point with band energies, 2 runs (20 atoms, bands at 1 k-point): 25 s (36 k-points) and 25 s (48 k-points) on 4 vCPUs (AMD EPYC).", "HSE06 single point with band energies (20 atoms, 36 k-points, bands at 2 k-points): 36 s on 32 vCPUs (AMD EPYC).", "HSE06 single point, 4 runs (cell with vacuum): from 47 s (20 atoms, 8 k-points) to 7.9 min (80 atoms, 4 k-points) on 16 vCPUs (AMD EPYC), summing to 12 min.", "Together these used 15 vCPU-hours and 6 s of an H100.", "These runs were for 4 cuts of its faces together."]}}